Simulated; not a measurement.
{"formula": "SnGeS3", "space_group": "P2_1/c", "property": "lattice thermal conductivity", "of": {"temperature_K": 600}, "method": {"name": "the phonons' Boltzmann equation with three-phonon, four-phonon and isotope scattering, and wave-like tunnelling between branches, on forces from r²SCAN+rVV10", "program": "The DFT code, phono3py 4.13 and FourPhonon 1.3, with our own scripts for the force constants", "known_error": "In our tests near 300 K, some in PBEsol, crystals that were too anharmonic for this method or had imaginary modes came out at 0.3 to 4 times the measured value."}, "notes": ["An element's sites are numbered in the order in which the structure lists them.", "Wavevectors q are in the reciprocal axes of the conventional cell.", "The values leave out spin–orbit coupling.", "The remaining notes are on the crystal's structure and ground state.", "The gap in r²SCAN+rVV10 is typically 20 to 30% too narrow, by our tests."], "caution": "Some of these results are doubtful; see the notes after them.", "values": {"conductivity_W_per_m_K": null}, "structure": {"cell": {"a": 7.312, "b": 10.14, "c": 6.849, "beta": 105.2}, "sites": [["Sn", "4e", 0.1234, 0.0802, 0.2743], ["Ge", "4e", 0.3177, 0.7093, 0.4966], ["S", "4e", 0.0529, 0.6769, 0.9196], ["S", "4e", 0.2225, 0.5054, 0.415], ["S", "4e", 0.4907, 0.2159, 0.6873]], "relaxed_in": "r²SCAN+rVV10", "starting_structure": "a measured one from the Crystallography Open Database"}, "ground_state": {"method": "r²SCAN+rVV10", "program": "dft", "energy_above_hull_meV_per_atom": 0, "magnetic_order": "none"}, "notes_on_the_results": {"notes": ["The conductivity isn't settled, since at 600 K the calculated widths of its phonons are on average 11.1% of their frequencies, and we trust this perturbation theory only up to 8%. Without four-phonon scattering, whose calculated rates are unsure once they are so high, the mean width would be 7.3%. The fitted force constants give no imaginary phonon.", "Much of the heat would pass by tunnelling between modes, which this method overestimates in a crystal of weakly bound layers, chains or molecules. The solution itself came to 0.57 W/(m K), as a mean over directions. That and the figures below may be far off, and count as no values. In our tests, crystals that were too anharmonic mostly came out at 0.4 to 0.9 times their measured conductivities, but CuI at 4 times. The force constants were fitted to the forces in 70 randomly displaced supercells, with Born charges found by perturbation theory with r²SCAN.", "By direction, the solution came to 0.40 W/(m K) along a, 0.53 along b and 0.81 along c, and its principal values are 0.37, 0.53 and 0.81. The lowest lies 1° from the normal to b and c. The lowest isn't settled, since much of it is tunnelling between modes, which this method overestimates across weakly bound layers or chains.", "The heat capacity is 1.65 MJ/(m³ K). In displacements as large as classical thermal motion's, the cubic forces are 25% of the harmonic ones. The strongest bonds set that figure, which says little of a loosely held atom. Over all the modes, most of which carry little heat, the phonons' widths are on average 11.1% of their frequencies, and would be 7.3% without four-phonon scattering. Four-phonon collisions make 29% of the scattering of those that carry the heat.", "Half of the heat is carried by phonons below 28 cm⁻¹, and nine tenths below 205, in a spectrum that reaches 436 and whose widest gap runs from 273 to 341. Half is carried by free paths of over 6.4 nm, in modes that hold 0.53% of the heat capacity. Half is carried by phonons that are faster than 1.9 km/s, and half by those that live longer than 3.8 ps. These medians follow whichever modes still carry the heat, so more scattering can raise them.", "By frequency, in steps of 50 cm⁻¹ from zero, the shares of the heat are 68, 11, 8, 2, 1, 1, 1 and 4%, with 4% above 400. By branch, counted from the lowest at each wavevector, the first 6 carry 21, 29, 15, 1, 2 and 1%, and the other 54 together 31%.", "These are the 8 modes with the largest shares of the heat on this mesh of 315 wavevectors, each with its number of equivalent wavevectors, its frequency, speed and lifetime, and their joint share: branch 1 at q = (1/7, 0, 0), ×2, 14 cm⁻¹, 1.9 km/s, 32 ps, 3.8%; branch 2 at q = (0, 0, 1/9), ×2, 13 cm⁻¹, 2.4 km/s, 25 ps, 3.7%; branch 2 at q = (0, 1/5, 1/9), ×4, 19 cm⁻¹, 2.1 km/s, 15 ps, 3.6%; branch 3 at q = (1/7, 0, 0), ×2, 19 cm⁻¹, 2.7 km/s, 15 ps, 3.5%; branch 3 at q = (0, 0, 1/9), ×2, 24 cm⁻¹, 4.0 km/s, 8.0 ps, 3.3%; branch 1 at q = (0, 1/5, 0), ×2, 13 cm⁻¹, 1.9 km/s, 24 ps, 3.1%; branch 2 at q = (1/7, 0, 0), ×2, 14 cm⁻¹, 2.3 km/s, 17 ps, 2.9%; branch 3 at q = (1/7, 0, −1/9), ×2, 28 cm⁻¹, 3.7 km/s, 6.4 ps, 2.7%. The modes nearest Γ also stand for the longer waves that the mesh misses, so their shares, and those of the lowest frequencies, depend on the mesh. The four-phonon rates are sampled at random, so the lifetime and share of a mode that is scattered mostly that way can be far off.", "It would be 29% higher without four-phonon scattering, the same with one isotope of each element, and the same by relaxation times, which treat every collision as resisting the flow. Tunnelling between modes gives 45% of it, or 0.26 W/(m K), which is left out of the shares of the heat above. Our own correction for the longest sound waves, which phono3py's mesh samples poorly, gives 10% of the conductivity. In grains of 100 nm, whose walls scatter every phonon, it is 0.53 W/(m K), or 93% as much. Of the heat in those grains, tunnelling aside, half is carried below 31 cm⁻¹ and nine tenths below 264, and the lowest three branches carry 60%. Tunnelling isn't calculated again for the mean values without four-phonon scattering, with one isotope of each element and in grains, but is held at 0.26 W/(m K).", "By the fitted force constants, the lowest optical mode at Γ is 37 cm⁻¹, with 89% of its kinetic energy on Sn; and the lowest mode of the waves that double the cell, at q = (0, 1/2, 0), is 29 cm⁻¹, with 41% of its kinetic energy on Sn, 33% on S (13% on S3 and 11% on S1) and 27% on Ge. Under 40 cm⁻¹ the fit can be off by tens of cm⁻¹, and can hide a weak instability.", "At 600 K its phonons are strongly damped. Heat then also shifts their frequencies, which is left out, and can change the value by a third or more.", "A separate calculation of its harmonic spectrum, by frozen waves, found no imaginary mode at its own wavevectors.", "The remaining notes are on the crystal's structure and ground state.", "Learned potentials relaxed some other structures of this formula and put them higher, and DFT didn't calculate them, so one may still be lower."]}, "run_times": {"this_property": ["Drawing of randomly displaced supercells: 1 s on 4 vCPUs (AMD EPYC).", "r²SCAN+rVV10 single point, 74 runs: from 10 s (60 atoms, 4 k-points) to 53 s (100 atoms, 2×2×2 k-mesh) on 16 vCPUs (AMD EPYC), summing to 30 min.", "r²SCAN DFPT permittivity and Born charges with their ground state (20 atoms, 32 k-points, further k-points of its own for the field's response): 51 s on 16 vCPUs (AMD EPYC).", "phono3py and FourPhonon, phonon Boltzmann transport with three-phonon scattering and randomly sampled four-phonon processes, after a fit of force constants to given forces (20 atoms, 315 three-phonon q-points): 6.6 min on 16 vCPUs (AMD EPYC).", "Together these used 10 vCPU-hours."]}}